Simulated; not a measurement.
{"formula": "NaCdSbTe3", "space_group": "P2_1/m", "property": "orbital make-up of the electronic states", "method": {"name": "r²SCAN+rVV10, with Löwdin's projections of the states", "program": "our DFT code", "known_error": "In our tests on 61 crystals, our DFT code and VASP agreed within 0.05 eV on a centre and 1 point on a share nine times in ten, but another choice of orbitals often changes a share by 10 to 60% of itself, and typically moves a centre by 0.1 eV, or by 0.3 for an early metal's d and 0.7 for a metal's p."}, "notes": ["Our DFT code projects the states on free atoms' orbitals, made orthogonal by Löwdin's method, and our own script averages over energy, so counts and shares are approximate.", "A shell's centre is the mean energy of the middle 80% of its filled states, over all its element's atoms, and its marks are the means around their 10% and 90% points. Its count includes its share of the bonds, so a formally empty shell has one too.", "In our tests against measurement (in arXiv:1505.05245 and arXiv:2007.11150), r²SCAN put the d states of Zn and Cd 1.6 to 3.2 eV too high.", "Energies are from the valence-band top, and states are counted down to −17 eV. A shell may have gaps between its marks, so its centre is a mean and needn't be a level. Weight in a distant band can pull a mark far out, and the centre too.", "The shares of the highest filled and the lowest empty state are means over any states that are degenerate with them. Those within 0.3 eV can differ, since a flatter band nearby can outweigh that state.", "The rest of the states lies in shells that aren't named, such as most elements' outer s, or in no orbital, as between the atoms. Most metals' empty p shells aren't projected on, so their neighbours' counts and shares take in part of that weight.", "These states are calculated without spin–orbit coupling, which would split Sb 5p and Te 5p.", "The remaining notes are on the crystal's structure and ground state.", "The gap in r²SCAN+rVV10 is typically 20 to 30% too narrow, by our tests.", "With spin–orbit coupling a gap in r²SCAN+rVV10 is usually too narrow, so it needn't be nearer the real one than the gap without."], "values": {"filled_shells": {"Cd 4d": {"electrons_per_atom": 10.0, "centre_eV": -8.57, "lower_mark_eV": -9.0, "upper_mark_eV": -8.3}, "Sb 5s": {"electrons_per_atom": 1.9, "centre_eV": -8.43, "lower_mark_eV": -12.0, "upper_mark_eV": -1.4}, "Sb 5p": {"electrons_per_atom": 2.7, "centre_eV": null, "lower_mark_eV": null, "upper_mark_eV": -1.7}, "Te 5s": {"electrons_per_atom": 1.9, "centre_eV": -10.59, "lower_mark_eV": -11.7, "upper_mark_eV": -7.0}, "Te 5p": {"electrons_per_atom": 4.7, "centre_eV": -1.98, "lower_mark_eV": -4.5, "upper_mark_eV": -0.5}}, "shares_within_0.3_eV_of_the_valence_band_top_percent": {"Te 5p": 81, "Sb 5s": 11, "Sb 5p": 3, "the rest": 4}, "shares_within_0.3_eV_of_the_conduction_band_bottom_percent": {"Sb 5p": 55, "Te 5p": 23, "Te 5s": 9, "the rest": 12}, "shares_of_the_highest_filled_state_percent": {"Te 5p": 83, "Sb 5s": 12, "Sb 5p": 2, "the rest": 3}, "shares_of_the_lowest_empty_state_percent": {"Sb 5p": 61, "Te 5p": 17, "Te 5s": 12, "the rest": 10}}, "structure": {"cell": {"a": 8.821, "b": 4.41, "c": 10.212, "beta": 102.1}, "sites": [["Na", "2e", 0.1975, 0.25, 0.2472], ["Cd", "2e", 0.0887, 0.25, 0.6034], ["Sb", "2e", 0.67, 0.25, 0.1306], ["Te", "2e", 0.0934, 0.25, 0.8797], ["Te", "2e", 0.5752, 0.25, 0.8458], ["Te", "2e", 0.752, 0.25, 0.4829]], "relaxed_in": "r²SCAN+rVV10", "starting_structure": "a calculated one from the Alexandria database"}, "ground_state": {"method": "r²SCAN+rVV10", "program": "our DFT code", "energy_above_hull_meV_per_atom": 51, "magnetic_order": "none"}, "notes_on_the_results": {"notes": ["Part of Sb 5p lies far down, among the s bands, which pull its lower mark down to −8.9 eV, and can pull its centre too, which comes out at −3.57 eV, so neither is given as a value."]}, "run_times": {"this_property": ["Our DFT code, r²SCAN+rVV10 single point with density of states (12 atoms, 54 k-points, 546-point k-mesh for the density of states): 34 s on 16 vCPUs (Intel Xeon)."]}}